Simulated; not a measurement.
{"formula": "ZnGa8Al2", "space_group": "P4/mmm", "property": "Bader charges", "method": {"name": "r²SCAN, with Bader's analysis of the density", "program": "our DFT code", "known_error": "In our tests on over 100 crystals, our DFT code's and VASP's mean charges of an element differed by 0.01 e in the median, and by about 0.3 e at most, in perchlorates, where our DFT code's match a calculation with all the electrons."}, "notes": ["Sites are numbered by element in the order of the structure's list, and are given only where an element's atoms differ by 0.05 e or more.", "A Bader charge is not an oxidation state: in a salt it's usually smaller, and in an alloy it also counts how the atoms share the space.", "Our own script averages the atoms' charges, and gives any maximum of the density on a bond between two like atoms of a non-metal or metalloid to those atoms.", "Electrons between the atoms, as in an electride, count as an atom's unless the density has a maximum there."], "caution": "The crystal's structure or ground state is in some doubt; see the notes after the results.", "values": {"mean_charges_e": {"Zn": -0.05, "Ga": -0.17, "Al": 0.7}, "charges_of_unlike_sites_e": {"Ga1": -0.28, "Ga2": -0.1, "Ga3": -0.15}, "mean_basin_volumes_Å3": {"Zn": 15.1, "Ga": 18.9, "Al": 14.1}}, "structure": {"cell": {"a": 4.431, "c": 9.919}, "sites": [["Zn", "1a", 0, 0, 0], ["Ga", "2e", 0, 0.5, 0.5], ["Ga", "2h", 0.5, 0.5, 0.3089], ["Ga", "4i", 0, 0.5, 0.1435], ["Al", "2g", 0, 0, 0.3236]], "relaxed_in": "r²SCAN", "starting_structure": "a calculated one from the Alexandria database"}, "ground_state": {"method": "r²SCAN", "program": "our DFT code", "energy_above_hull_meV_per_atom": 154, "magnetic_order": "none"}, "notes_on_the_results": {"notes": ["The remaining notes are on the crystal's structure and ground state.", "Started from a learned potential's guess instead, DFT relaxes the crystal into another form, with space group P4/mmm and 17.48 Å³ per atom, which is 35 meV per atom lower, and which the energy above the hull doesn't count."]}, "run_times": {"this_property": ["Our DFT code, r²SCAN single point with Bader charges (11 atoms, 486 k-points): 35 s on 4 vCPUs (Intel Xeon)."]}}